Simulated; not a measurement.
{"formula": "YCuSn", "space_group": "P4/nmm", "property": "relaxed structure and formation energy", "method": {"name": "r²SCAN", "program": "dft", "known_error": "On alloys and other crystals with few anions or none in our tests, it missed measured formation enthalpies by 0.05 eV per atom and volumes by 1.5% on average. Its competing phases and elements may have used any of our builds. Put on one zero, their energies agreed within 0.13 meV per atom in nine of ten, but about one magnetic run in fifty ended in another state."}, "notes": ["A learned potential took the relaxation's first steps, and DFT finished it. No distortion of lower symmetry was looked for, except any that an order of spins or orbitals brings, so the crystal may be unstable against one.", "The values with spin–orbit coupling rest on a further run, with no atom moved. All the others leave it out.", "The hull is built from a list of measured and predicted phases of these elements, in the same method. Most of those were relaxed by a learned potential and then loosely by DFT, which in a few left the potential's cell as it was.", "In our tests the cohesive energies of 22 transition metals missed by 0.4 eV per atom on average, and a compound carries its elements' errors in proportion.", "The states at the Fermi level are averaged over about 0.1 eV.", "The formation energy is relative to hcp Y (ferromagnetic in r²SCAN, unlike the real metal; the moments lower that metal by about 40 meV per Y atom), fcc Cu and grey Sn.", "r²SCAN puts grey tin, the reference for Sn, about 0.1 eV per atom too far below white tin, the metal (against the real difference in Mehl et al., arXiv:2010.07168). So a metal's formation energy can be about 0.1 eV too high for each Sn atom, as our fit to measured intermetallics also finds, with a wide scatter. That changes its energy above the hull only where elemental Sn is a competing phase."], "values": {"formation_energy_eV_per_atom": -0.634, "energy_above_hull_meV_per_atom": 47, "cohesive_energy_eV_per_atom": 4.39, "band_gap_eV": 0.0, "states_at_fermi_level_per_eV_per_atom": 0.29, "unenhanced_sommerfeld_coefficient_mJ_per_K2_per_mol_of_atoms": 0.67, "density_g_per_cm3": 6.82, "volume_Å3_per_atom": 22.0, "magnetic_order": "none", "formation_energy_with_spin_orbit_eV_per_atom": -0.635, "band_gap_with_spin_orbit_eV": 0.0, "states_at_fermi_level_with_spin_orbit_per_eV_per_atom": 0.29, "dimensions_of_bonding": 3, "is_polar": false, "nearest_neighbours_Å": {"Cu–Sn": 2.71, "Y–Cu": 2.97}, "neighbours": {"Y": "4 Cu at 2.97 Å and 5 Sn (4 at 3.15 and 1 at 3.19 Å) [1 more Sn at 3.57 Å]", "Cu": "4 Sn at 2.71 Å, 4 Y at 2.97 Å and 4 Cu at 3.12 Å", "Sn": "4 Cu at 2.71 Å and 5 Y (4 at 3.15 and 1 at 3.19 Å) [1 more Y at 3.57 Å]"}, "lowest_mixture_of_other_formulas": [{"formula": "Y3Cu4Sn4", "space_group": "Immm", "share_of_atoms": 0.589, "formation_energy_eV_per_atom": -0.567, "structure_is_from": "the Materials Project"}, {"formula": "Y5Sn4", "space_group": "Pnma", "share_of_atoms": 0.268, "formation_energy_eV_per_atom": -0.891, "structure_is_from": "the Materials Project"}, {"formula": "YCu5", "space_group": "P6/mmm", "share_of_atoms": 0.143, "formation_energy_eV_per_atom": -0.194, "structure_is_from": "the Materials Project"}], "energy_above_that_mixture_meV_per_atom": -34}, "structure": {"origin_choice": 2, "cell": {"a": 4.419, "c": 6.759}, "sites": [["Y", "2c", 0.25, 0.25, 0.2945], ["Cu", "2a", 0.75, 0.25, 0], ["Sn", "2c", 0.25, 0.25, 0.7666]], "relaxed_in": "r²SCAN", "before_relaxation": {"source": "a calculated one from the Alexandria database", "space_group": "P4/nmm", "origin_choice": 2, "cell": {"a": 4.435, "c": 6.812}, "sites": [["Y", "2c", 0.25, 0.25, 0.2964], ["Cu", "2a", 0.75, 0.25, 0], ["Sn", "2c", 0.25, 0.25, 0.7643]]}}, "notes_on_the_results": {"notes": ["The crystal lies 47 meV per atom above another structure of this formula, one from our own calculations in space group F-43m. That structure has a formation energy of −0.681 eV per atom and 22.4 Å³ per atom, and is listed with 3 atoms in its primitive cell. On its own mesh of k-points, that structure's gap is zero in r²SCAN.", "No lower state came from starting with parallel spins.", "Its electrons could fill whole bands, but these overlap the next by at least 1.20 eV."]}, "run_times": {"relaxation_and_ground_state": ["The learned potential PET-MAD, first guess at the structure, which DFT may not use (6 atoms): 16 s on 4 vCPUs (AMD EPYC).", "r²SCAN single point, 5 runs (6 atoms): from 8 s (256 k-points, light settings) to 16 s (640 k-points) on 4 vCPUs (Intel Xeon), summing to 63 s.", "r²SCAN relaxation (6 atoms, 294 k-points, 5 steps): 21 s on 4 vCPUs (Intel Xeon).", "r²SCAN single point with band energies (6 atoms, 384 k-points, bands at 160 k-points): 19 s on 4 vCPUs (Intel Xeon).", "r²SCAN single point with density of states (6 atoms, 245 k-points, 1,960-point k-mesh for the density of states): 17 s on 4 vCPUs (Intel Xeon).", "r²SCAN+SOC single point with density of states (6 atoms, 245 k-points, 1,960-point k-mesh for the density of states): 28 s on 16 vCPUs (Intel Xeon).", "Together these used 17 vCPU-minutes."]}}